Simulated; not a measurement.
{"formula": "KScGe2Cl8", "space_group": "P-1", "property": "orbital make-up of the electronic states", "method": {"name": "r²SCAN+rVV10, with Löwdin's projections of the states", "program": "our DFT code", "known_error": "In our tests on 61 crystals, our DFT code and VASP agreed within 0.05 eV on a centre and 1 point on a share nine times in ten, but another choice of orbitals often changes a share by 10 to 60% of itself, and typically moves a centre by 0.1 eV, or by 0.3 for an early metal's d and 0.7 for a metal's p."}, "notes": ["Our DFT code projects the states on free atoms' orbitals, made orthogonal by Löwdin's method, and our own script averages over energy, so counts and shares are approximate.", "A shell's centre is the mean energy of the middle 80% of its filled states, over all its element's atoms, and its marks are the means around their 10% and 90% points. Its count includes its share of the bonds, so a formally empty shell has one too.", "Energies are from the valence-band top, and states are counted down to −17 eV. A shell may have gaps between its marks, so its centre is a mean and needn't be a level. Weight in a distant band can pull a mark far out, and the centre too.", "The shares of the highest filled and the lowest empty state are means over any states that are degenerate with them. Those within 0.3 eV can differ, since a flatter band nearby can outweigh that state.", "The rest of the states lies in shells that aren't named, such as most elements' outer s, or in no orbital, as between the atoms. Most metals' empty p shells aren't projected on, so their neighbours' counts and shares take in part of that weight.", "The d shell of Sc is wide enough to take in part of the neighbours' states, so its weight in the filled states can be too high.", "The remaining notes are on the crystal's structure and ground state.", "The gap of a halide in r²SCAN+rVV10 is typically 25 to 35% too narrow, by our tests."], "caution": "The crystal's structure or ground state is in some doubt; see the notes after the results.", "values": {"filled_shells": {"K 3p": {"electrons_per_atom": 6.0, "centre_eV": -11.81, "lower_mark_eV": -11.9, "upper_mark_eV": -11.7}, "Sc 3d": {"electrons_per_atom": 1.5, "centre_eV": null, "lower_mark_eV": null, "upper_mark_eV": -1.1}, "Ge 4s": {"electrons_per_atom": 1.9, "centre_eV": -5.1, "lower_mark_eV": -9.9, "upper_mark_eV": -0.2}, "Ge 4p": {"electrons_per_atom": 1.6, "centre_eV": null, "lower_mark_eV": null, "upper_mark_eV": -0.4}, "Cl 3p": {"electrons_per_atom": 5.4, "centre_eV": -1.98, "lower_mark_eV": -3.8, "upper_mark_eV": -0.7}}, "shares_within_0.3_eV_of_the_valence_band_top_percent": {"Cl 3p": 61, "Ge 4s": 23, "Ge 4p": 13, "Sc 3d": 1, "the rest": 1}, "shares_within_0.3_eV_of_the_conduction_band_bottom_percent": {"Sc 3d": 76, "Ge 4p": 12, "Cl 3p": 8, "the rest": 4}, "shares_of_the_highest_filled_state_percent": {"Cl 3p": 59, "Ge 4s": 23, "Ge 4p": 15, "the rest": 2}, "shares_of_the_lowest_empty_state_percent": {"Sc 3d": 64, "Ge 4p": 23, "Cl 3p": 6, "the rest": 6}}, "structure": {"cell": {"a": 5.882, "b": 7.012, "c": 8.001, "alpha": 91.07, "beta": 102.75, "gamma": 96.29}, "sites": [["K", "1a", 0, 0, 0], ["Sc", "1b", 0, 0, 0.5], ["Ge", "2i", 0.4732, 0.6164, 0.2611], ["Cl", "2i", 0.147, 0.7136, 0.379], ["Cl", "2i", 0.21, 0.2203, 0.3426], ["Cl", "2i", 0.2633, 0.6253, -0.0127], ["Cl", "2i", 0.3516, 0.0487, 0.7526]], "relaxed_in": "r²SCAN+rVV10", "starting_structure": "a calculated one from the Alexandria database"}, "ground_state": {"method": "r²SCAN+rVV10", "program": "our DFT code", "energy_above_hull_meV_per_atom": 48, "magnetic_order": "none"}, "notes_on_the_results": {"notes": ["Part of Sc 3d lies far down, among the s bands, which pull its lower mark down to −11.4 eV, and can pull its centre too, which comes out at −3.06 eV, so neither is given as a value.", "Part of Ge 4p lies far down, among the s bands, which pull its lower mark down to −14.4 eV, and can pull its centre too, which comes out at −4.14 eV, so neither is given as a value.", "The highest energy at which K 3p holds most of the states is −11.71 eV, and the next band begins 4.60 eV above that.", "The remaining notes are on the crystal's structure and ground state.", "The crystal's relaxation moved far from the starting structure."]}, "run_times": {"this_property": ["Our DFT code, r²SCAN+rVV10 single point with density of states (12 atoms, 80 k-points, 560-point k-mesh for the density of states): 82 s on 16 vCPUs (Intel Xeon)."]}}